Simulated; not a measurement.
{"material": "amorphous Ge₄₉Sb₁₉Te₃₂", "nominal_atomic_percent": {"Ge": 49.0, "Sb": 19.0, "Te": 32.0}, "how_its_cells_were_made": "A learned potential (a NEP) cooled 6 melts of about 100 atoms (starting temperature 1200 K) at 0.7 K/ps, under 0.3 GPa, and another, PET-MAD, annealed them. VASP, in r²SCAN+rVV10 without spin, then relaxed each glass's atoms and volume at 0 K. The melts were cooled under a load, which was chosen to bring six trial glasses near their measured densities. So fast a quench leaves more disorder than a real glass has, and the composition may really crystallise or unmix.", "cell": "Number 1 of 6. One cell's values scatter about the glass's.", "atoms_in_the_cell": {"Ge": 47, "Sb": 18, "Te": 31}, "structure": {"method": "A learned potential's quench, last relaxed in r²SCAN+rVV10 by our DFT code.", "cubic_cell_side_angstrom": 14.073, "positions_angstrom": {"Ge": [[11.56, 7.22, 2.88], [11.24, 13.18, 1.31], [3.13, 2.99, 6.46], [2.01, 10.14, 13.88], [3.02, 3.0, 12.35], [2.45, 3.94, 8.63], [0.24, 10.74, 3.97], [3.39, 7.04, 6.94], [5.47, 8.14, 12.92], [3.86, 2.73, 1.91], [9.81, 11.58, 4.69], [0.39, 5.74, 11.96], [12.08, 11.11, 14.05], [1.68, 1.83, 4.88], [0.1, 5.0, 5.82], [5.95, 5.8, 13.44], [4.86, 4.37, 9.23], [3.11, 9.23, 5.8], [3.04, 8.05, 13.13], [8.92, 7.29, 2.41], [5.41, 12.41, 8.61], [5.18, 6.73, 8.62], [13.26, 11.24, 7.41], [4.52, 4.79, 11.62], [3.37, 8.82, 3.32], [9.19, 6.05, 8.8], [13.51, 8.74, 2.7], [13.05, 7.26, 13.33], [7.32, 9.35, 7.16], [10.75, 3.82, 4.76], [1.48, 7.28, 2.79], [5.88, 8.4, 10.42], [4.78, 10.57, 10.07], [12.07, 5.92, 4.93], [9.86, 0.21, 13.55], [1.5, 3.05, 2.73], [9.68, 1.45, 8.09], [1.69, 5.17, 4.01], [1.29, 5.98, 7.79], [11.15, 10.33, 8.61], [11.09, 12.31, 10.22], [13.8, 9.39, 0.38], [2.49, 6.35, 0.76], [3.6, 10.67, 1.64], [13.18, 6.77, 8.75], [13.64, 1.62, 1.85], [7.93, 12.89, 5.66]], "Sb": [[2.05, 13.22, 4.46], [9.67, 3.42, 1.17], [6.04, 10.09, 0.57], [4.78, 5.35, 1.73], [1.17, 4.08, 13.87], [2.6, 6.75, 10.88], [2.09, 10.41, 9.89], [4.83, 1.05, 6.78], [1.53, 2.13, 10.35], [4.11, 11.72, 6.36], [6.62, 3.1, 7.59], [13.7, 1.49, 13.26], [4.4, 13.18, 2.66], [7.64, 1.7, 9.85], [4.16, 5.1, 5.12], [10.8, 7.54, 11.94], [6.08, 11.49, 4.32], [2.23, 12.18, 12.16]], "Te": [[12.43, 5.44, 1.1], [12.82, 8.97, 10.32], [8.05, 12.25, 8.15], [7.22, 6.54, 6.93], [11.26, 1.39, 3.05], [8.8, 1.25, 5.57], [8.26, 4.3, 10.74], [11.12, 2.33, 12.59], [1.23, 12.69, 8.32], [5.91, 7.98, 2.98], [10.49, 3.89, 7.46], [9.22, 9.08, 5.14], [5.21, 11.96, 12.34], [7.73, 1.51, 0.3], [3.91, 1.06, 13.9], [0.46, 9.13, 6.23], [13.04, 12.45, 11.96], [3.96, 0.58, 9.7], [13.57, 2.45, 6.21], [11.93, 0.3, 8.76], [0.56, 13.24, 1.94], [8.36, 8.93, 9.77], [8.58, 5.89, 13.9], [9.97, 9.56, 13.78], [5.51, 1.88, 3.77], [11.36, 7.52, 6.93], [9.08, 11.96, 2.23], [12.4, 12.38, 5.09], [12.66, 4.75, 10.35], [8.48, 4.78, 3.61], [8.91, 12.73, 11.63]]}}, "density": {"method": "The volume that VASP's r²SCAN+rVV10 gave after the learned potential's quench.", "known_error": "It was about 4% under the measured density in 32 chalcogenide glasses and films.", "g_per_cm3": 5.7}, "thermal_conductivity": {"method": "Calculated by the harmonic theory of Allen and Feldman, in r²SCAN+rVV10 without spin, by our plane-wave PAW DFT code. That relaxed the cell's atoms again at its volume, to 0.003 eV/Å, and found its force constants by perturbation theory, at 300 eV and Γ. They were interpolated to 4×4×4 wavevectors. The long-ranged forces of the Born charges are left out in this cell, where the filled and empty levels at that k-point, which may be a defect's, lie within 0.5 eV, and the levels there are smeared by 0.05 eV. A mode's diffusivity sums its couplings to the others by the heat flux, and we gave that sum's delta function a Gaussian's standard deviation of 0.38 meV, which is four spacings of the lower half of the modes. The modes have Bose–Einstein statistics, and the structure is frozen at every temperature. Anharmonicity, the long free paths of sound waves, any electrons' heat and a film's interfaces are left out.", "known_error": "It usually reads low, and it failed its check on changes. For about 35 chalcogenide glasses and films at room temperature, it gave a median of about 0.75 of the measured value, and 0.6 to 1.15 for eight in ten. Most bulk selenides read about 0.7, as did Ge₂Sb₂Te₅, the best-measured film, while one laboratory's films and two Te-rich glasses mostly read high. It followed the changes among bulk Ge–Ga–Se glasses, but among like tellurides it did worse than assuming none. Other temperatures are unchecked, and many such glasses soften or crystallise below 600 K.", "at_300_k_w_per_m_k": 0.176, "along_x_y_and_z_at_300_k_w_per_m_k": [0.146, 0.187, 0.195], "by_temperature_w_per_m_k": {"100 K": 0.162, "150 K": 0.17, "200 K": 0.174, "250 K": 0.175, "300 K": 0.176, "400 K": 0.177, "500 K": 0.178, "600 K": 0.178}}, "run_times": ["r²SCAN+rVV10 relaxation, perturbation theory and Allen–Feldman sums in our DFT code (96 atoms): 608 s on 16 vCPUs (AMD EPYC)."]}